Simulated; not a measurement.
{"molecule": "HO2", "what": "The cross section and rate for the ionisation of hydroperoxyl radical by electrons, with its polarisability, in the gas", "formula": "HO2", "smiles": "O[O]", "about": "Each species is calculated as one molecule in vacuum, in its lowest form found. Molecules are chosen to fill series, and some have never been made.", "series": ["The ions of the peroxyl radicals XOO, in the gas"], "method": {"structure": "The lowest form found of the neutral, a doublet, from starts that the learned potential OrbMol-v2 proposed. It was relaxed in ωB97X-D3(BJ), in PySCF.", "cross_section": "The binary-encounter-Bethe (BEB) model of Kim and Rudd (Phys. Rev. A 50, 3954), a formula with no fitted constant, on the binding and kinetic energies of Hartree–Fock orbitals from PySCF 2.15.1. Those are in def2-TZVP. The level with the largest share (98%) of the orbital that ωB97X-D3(BJ)'s ion lacks is moved to ωB97M-V's vertical ionisation energy, as is any that lies above that, and the others keep Hartree–Fock's energies, which are often too deep. The rates depend strongly on those levels, so they're rougher than the peak. It's the total over all the ions that a collision gives, but leaves out excitation followed by autoionisation. Orbitals of like energies are listed together.", "on_G₀W₀'s_levels": "The same sum, on ωB97X-D3(BJ)'s orbitals in that basis, with their binding energies from PySCF's G₀W₀ (density-fitted, by analytic continuation), and with no level moved. Each estimates a band of the photoelectron spectrum, without spin–orbit coupling, though beyond about 20 eV a real band often breaks up into satellites. Levels that DFT puts deeper than 40 eV only keep DFT's energies, and are marked so. A level's make-up is Löwdin's, in the free atoms' orbitals. Each spin has levels of its own, which only roughly stand for the ion's multiplets.", "dipole_and_polarisability": "ωB97M-V without its VV10 term, in PySCF, with all electrons in x2c-TZVPPall and diffuse functions. The polarisability is the electronic part alone, from the dipole in small static fields."}, "checks_against_measurements": ["On 13 measured peak cross sections of main-group molecules (etchants, CO2 and halides of Si, Ga, Ge and Sn), BEB on Hartree–Fock's levels is off by a mean of 1.54 Å² (20.6%), and it misses the limits that were set beforehand (20% in values, 50% in their differences, and 85% of those with the right sign). Its mean signed error is -9.8%, and its largest is 3.71 Å². Its differences between related molecules are 38% off, and 10 of the 11 that are clearly not zero have the right sign. On those 13, BEB on G₀W₀'s levels is off by 22.7%, and misses the limits too. On 7 more (alcohols, oxides of nitrogen and C2H2), which are too few to judge, the two are off by 12.5% and 20.6%, or 16.1% and 19.5% with a rough value for SiMe4.", "The rates, and the cross sections away from the peak, aren't checked.", "On 240 measured photoelectron bands up to 20 eV, of 50 small closed-shell molecules with no metal (matched in order), G₀W₀ is off by a mean of 0.24 eV (1.6%) and at most 1.0 eV, which passes the limit of 3% that was set beforehand. On 58 measured first bands of closed shells, many with heavy atoms, G₀W₀ is off by a mean of 0.15 eV (1.3%) and at most 0.5 eV, which passes the limit of 3% that was set beforehand. Radicals' aren't checked.", "On 16 measured polarisabilities (of hydrides, halides, three metallocenes and OsO4), ωB97M-V is off by a mean of 0.31 Å³ (3.6%), which passes the limit of 6% that was set beforehand, as do its trends. It had no case like this one, so this counts as unchecked."], "vertical_ionisation_energy_eV": {"ωB97M-V": 11.53, "PBE0-D3(BJ)": 11.48, "r²SCAN-D4": 11.32, "B2GP-PLYP-D3(BJ)": 11.48, "CCSD(T)": 11.5}, "Hartree–Fock_orbitals_[binding_eV,kinetic_eV,electrons]": [[13.1, 71.0, 1, "moved to the ionisation energy"], [14.2, 75.5, 2], [15.6, 57.5, 1], [17.8, 66.5, 1], [18.5, 67.0, 1], [20.5, 57.9, 1], [20.7, 64.4, 1], [21.1, 58.2, 1], [30.0, 80.7, 1], [32.7, 85.8, 1], [41.4, 72.3, 1], [43.1, 75.1, 1], [562.3, 794.6, 4]], "BEB_cross_section_Å²": {"12 eV": 0.0125, "15 eV": 0.126, "20 eV": 0.531, "30 eV": 1.47, "50 eV": 2.53, "70 eV": 2.96, "100 eV": 3.14, "200 eV": 2.81, "500 eV": 1.82, "1000 eV": 1.14}, "its_peak": {"eV": 106, "Å²": 3.14}, "BEB_rate_coefficient_for_Maxwellian_electrons_m³_per_s": {"kT = 2 eV": {"value": 1.9e-17, "with_the_methods'_highest_and_lowest_ionisation_energies": [1.9e-17, 2.1e-17]}, "kT = 3 eV": {"value": 2.3e-16, "with_the_methods'_highest_and_lowest_ionisation_energies": [2.3e-16, 2.4e-16]}, "kT = 5 eV": {"value": 2e-15, "with_the_methods'_highest_and_lowest_ionisation_energies": [2e-15, 2.1e-15]}, "kT = 10 eV": {"value": 1.4e-14, "with_the_methods'_highest_and_lowest_ionisation_energies": [1.4e-14, 1.5e-14]}}, "on_G₀W₀'s_levels": {"G₀W₀_levels_[binding_eV,kinetic_eV,electrons,make-up]": [[11.6, 71.2, 1, "94% O 2p"], [12.2, 76.0, 2, "97% O 2p"], [15.3, 58.3, 1, "100% O 2p"], [16.9, 67.9, 1, "84% O 2p"], [17.5, 65.2, 2, "92% O 2p"], [19.3, 62.6, 1, "75% O 2p"], [19.8, 62.9, 1, "76% O 2p"], [27.0, 81.1, 1, "67% O 2s, 23% O 2p"], [28.2, 84.5, 1, "71% O 2s, 20% O 2p"], [36.7, 73.8, 1, "77% O 2s"], [37.6, 75.3, 1, "78% O 2s"], [525.6, 793.9, 4, "100% O 1s", "DFT's"]], "BEB_cross_section_Å²": {"12 eV": 0.0102, "15 eV": 0.227, "20 eV": 0.754, "30 eV": 1.83, "50 eV": 2.98, "70 eV": 3.43, "100 eV": 3.58, "200 eV": 3.16, "500 eV": 2.02, "1000 eV": 1.27}, "its_peak": {"eV": 100, "Å²": 3.58}, "BEB_rate_coefficient_for_Maxwellian_electrons_m³_per_s": {"kT = 2 eV": 3.1e-17, "kT = 3 eV": 3.3e-16, "kT = 5 eV": 2.8e-15, "kT = 10 eV": 1.8e-14}, "agreement": "Its first level, at 11.61 eV, is 1% above ωB97M-V's vertical ionisation energy. Its peak is 14% above that on Hartree–Fock's levels, and its rate at kT = 3 eV is 48% above theirs."}, "in_ωB97M-V": {"dipole_moment_D": 2.22, "mean_polarisability_Å³": 1.94}, "atoms_in_ωB97X-D3(BJ)_Å": "O 0.000 0.000 0.000; O 1.159 -0.605 -0.122; H -0.671 -0.705 -0.054", "run_times": ["ωB97X-D3(BJ) relaxations of a neutral species, with its vibrations, and its single points in four functionals and with spin–orbit coupling, and its ions at that structure, its Hartree–Fock orbitals and its dipole in small fields, in PySCF (3 atoms): 48 s on 4 vCPUs (AMD EPYC).", "ωB97X-D3(BJ) single points of a neutral and its cation, with the neutral's Hartree–Fock orbitals and G0W0 levels, in PySCF (3 atoms): 9 s on 4 vCPUs (AMD EPYC)."]}